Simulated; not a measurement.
{"film": "amorphous Ga₂O₃", "defect": "one added H", "method": "Plane-wave PAW DFT in VASP 6.6.1, with the potentials In_d, Ga_d_GW, Zn, O and H, at 450 eV, in a periodic amorphous cell of about 72 metal atoms, made self-consistent at the one k-point (¼, ¼, ¼). Each run begins with a rough one in PBEsol, which in a charged cell gives a BRMIX warning, as it starts from neutral atoms. Every run is a single point at a structure that r²SCAN relaxed in our DFT code, in a cell that a learned potential had quenched. A defect's structure is a minimum from a search about one site. It needn't be the lowest there, nor its charge the stable one. The cell has one defect for about 100 O, and a uniform background cancels any charge. Its O are matched to the perfect film's by the least movement, which also names any vacant site, and a distance from the defect is from the nearest of that site and its H. r²SCAN and LAK are meta-GGAs, and HSE06 is a screened hybrid. A quadrupole coupling, as NMR sees it, is C_Q = eQV_zz/h, where V_zz is the largest principal value in size of the electric field gradient at the nucleus, with the atoms at rest and no spin. η is that tensor's asymmetry, from 0 to 1, and near 1 the sign of C_Q means little. Q is 2.85783 for ²H, −25.58 for ¹⁷O, 772 for ¹¹⁵In, 107 for ⁷¹Ga and 122 for ⁶⁷Zn, in mb (Pyykkö, Mol. Phys. 116, 1328, 2018), the last good to 8%. The cores are frozen, so their polarisation is left out. The atoms described are any H, any hydroxyl's O, the nearest metal to any H on metal and, where electrons are trapped, the nearby metal or pair of metals whose spheres gain most s electrons in r²SCAN. Beside an H, those must also match the metals that hold the electrons in our DFT code. If that leaves no O or no metal, the most changed one is added, which is that within 4 Å whose 1s level the defect moves most, up or down. In, Ga and Zn count as bonded to O within 2.65, 2.35 and 2.5 Å, and to H within 2.45, 2.2 and 2.25, and H to O within 1.3.", "film's_making": "The film is modelled by 8 cubic, periodic and stoichiometric cells of 180 atoms, with no surface and no hydrogen of their own. A learned potential cooled each from a melt, at 10 K/ps from 1,900 to 700 K, at no pressure. r²SCAN relaxed the cells to zero pressure, though a cube keeps a shear stress of about 1 GPa, and aged them: it put a vacancy (neutral, and +2) or a proton at each O, or a hydride beside each metal atom, relaxed, undid that and relaxed again, and kept any form that was over 0.04 eV lower with no O–O or metal–metal bond. A wider search can still find lower ones. A sputtered or ALD film isn't made so, and its structure may differ.", "known_errors": "Against PySCF's r²SCAN with all electrons in 11 small molecules, the gradients at In, Ga and Zn were on average 10 to 12% too small with the usual potentials, and 2 to 4% with semicore ones, which free the next s and p shells. With either they were about 4% too small at O, and 3% too large at H. In four cells of amorphous InGaZnO₄, semicore potentials raised In's by 10%, Ga's by 9% and Zn's by 4%. No value here is corrected for that. In five defects' cells with the usual potentials, a cutoff of 600 eV or four k-points moved an element's in r²SCAN by under 1% on average. No larger cell was tried, and no second code has repeated a film.", "lab_check": "Against seven measured couplings of Zn, Ga and O in crystalline oxides and hydroxides, r²SCAN's median miss was 20%, which misses our bar of 15%, LAK's 20% and HSE06's 18%. r²SCAN's were 20 to 26% too small at three Ga, 43% at the one Zn, and up to 17% too large at three O. With semicore potentials, which we tried afterwards, its median miss was 18%. We found none at In or H, or in a film.", "series": "Quadrupole couplings: added H atoms in amorphous Ga₂O₃", "cell": {"name": "cell 4, site 168, from a search of the whole cell", "atoms_with_no_defect": "Ga72 O108", "side_Å": 12.82, "film's_density_g/cm³": 5.26}, "charge": "−1", "hydrogen_is": "a hydroxyl", "atoms_within_4_Å_of_the_defect_or_described_below,_by_their_numbers_in_this_cell,_xyz_in_Å": "H 180: 0.00 0.00 0.00; O 113: 0.62 0.51 0.54; O 73: -2.10 0.10 -0.69; Ga 36: 2.12 0.99 -0.53; O 101: 2.26 -0.83 -0.94; Ga 48: 0.06 2.22 1.38; O 168: 0.35 -2.68 -0.73; Ga 42: -2.56 0.03 1.21; Ga 25: -1.69 1.69 -1.54; O 94: 1.18 1.65 -2.01; O 90: -1.88 -1.73 1.39; O 166: -1.56 1.36 2.06; O 99: -0.77 2.81 -0.29; Ga 68: 1.93 -2.17 0.46; O 103: 1.01 -1.79 2.16; Ga 33: -1.33 -2.85 0.00; O 167: 1.41 1.58 2.65; Ga 47: 1.32 -0.23 3.12; O 117: 1.76 2.91 0.17; O 141: -1.08 1.24 -3.23; Ga 32: 0.73 3.38 -1.45; O 173: -2.51 -2.47 -1.62; Ga 7: -3.38 -0.85 -1.73; Ga 41: -4.96 0.13 1.49", "about_this_form": ["Unlike most, this form came from a search of the whole cell, and its H lies within 3.5 Å of the site.", "Its H is bonded as at charge +1, and metals nearby trap the two further electrons. Except in Ga-rich films with no In, such forms nearly always lie over their site's form at +1 in HSE06, even with the Fermi level at the conduction edge."], "nuclei": [{"nucleus": "²H of atom 180", "is": "a hydroxyl's H", "neighbours_(and_how_many_O_each_metal_has)": "nearest O at 0.968 and 2.21 Å; its O has Ga at 1.91 Å (5 O), Ga at 1.98 Å (6 O)", "C_Q_MHz": {"r²SCAN": 0.287, "LAK": 0.287, "HSE06": 0.288}, "η": {"r²SCAN": 0.04, "LAK": 0.04, "HSE06": 0.04}}, {"nucleus": "¹⁷O of atom 113", "is": "a hydroxyl's O", "neighbours_(and_how_many_O_each_metal_has)": "Ga at 1.91 Å (5 O), Ga at 1.98 Å (6 O); H at 0.968 Å", "from_the_defect_Å": 0.97, "in_the_perfect_film": "Ga at 1.88 Å (5 O), Ga at 1.92 Å (4 O), Ga at 1.99 Å (6 O)", "moved_from_there_Å": 0.19, "in_the_perfect_film_in_r²SCAN": {"C_Q_MHz": -5.31, "η": 0.63}, "C_Q_MHz": {"r²SCAN": -7.14, "LAK": -7.37, "HSE06": -7.13}, "η": {"r²SCAN": 0.56, "LAK": 0.51, "HSE06": 0.57}}, {"nucleus": "⁷¹Ga of atom 42", "is": "a metal with a share of the trapped electrons", "neighbours": "O at 1.88, 1.89 and 1.95 Å; nearest metal Ga at 2.41 Å", "from_the_defect_Å": 2.83, "in_the_perfect_film": "O at 1.82, 1.83, 1.87 and 1.92 Å; nearest metal Ga at 2.81 Å", "moved_from_there_Å": 1.21, "s_electrons_gained_in_r²SCAN": 0.11, "in_the_perfect_film_in_r²SCAN": {"C_Q_MHz": -20.0, "η": 0.97}, "C_Q_MHz": {"r²SCAN": 22.1, "LAK": 22.9, "HSE06": 22.9}, "η": {"r²SCAN": 0.77, "LAK": 0.84, "HSE06": 0.79}}, {"nucleus": "⁷¹Ga of atom 41", "is": "a metal with a share of the trapped electrons", "neighbours": "O at 1.85, 1.89 and 1.92 Å; nearest metal Ga at 2.41 Å", "from_the_defect_Å": 5.18, "in_the_perfect_film": "O at 1.77, 1.85, 1.86 and 1.87 Å; nearest metal Ga at 2.90 Å", "moved_from_there_Å": 0.61, "s_electrons_gained_in_r²SCAN": 0.09, "in_the_perfect_film_in_r²SCAN": {"C_Q_MHz": -25.5, "η": 0.49}, "C_Q_MHz": {"r²SCAN": -21.6, "LAK": -23.1, "HSE06": -22.7}, "η": {"r²SCAN": 0.79, "LAK": 0.74, "HSE06": 0.78}}], "other_atoms_within_4_Å": {"columns": "the atom (and its neighbours), its distance from the defect in Å, C_Q in MHz in the perfect film in r²SCAN, the same here in r²SCAN, LAK and HSE06, and η here in r²SCAN", "rows": ["O 73 (Ga3) 2.21 6.16 4.72 4.44 4.88 0.07", "Ga 36 (5 O) 2.40 14.5 15.3 15.2 15.6 0.39", "O 101 (Ga3) 2.59 6.04 5.62 5.31 5.76 0.14", "Ga 48 (6 O) 2.61 -13.0 12.8 12.8 13.0 0.53", "O 168 (Ga3) 2.79 6.29 6.25 5.87 6.42 0.49", "Ga 25 (4 O) 2.84 -17.9 18.5 18.5 19.1 0.90", "O 94 (Ga3) 2.85 5.48 5.51 5.25 5.66 0.32", "O 90 (Ga3) 2.91 6.21 6.15 5.79 6.36 0.33", "O 166 (Ga3) 2.92 -5.81 4.86 4.48 5.10 0.85", "O 99 (Ga4) 2.93 -1.84 2.01 1.93 2.05 0.93", "Ga 68 (5 O) 2.94 -19.3 19.8 19.9 20.2 0.23", "O 103 (Ga3) 2.98 5.84 6.30 6.03 6.42 0.70", "Ga 33 (4 O) 3.15 25.8 28.6 29.0 29.6 0.27", "O 167 (Ga3) 3.39 5.46 5.78 5.39 6.01 0.61", "Ga 47 (4 O) 3.40 -17.7 -17.4 -17.6 -18.1 0.69", "O 117 (Ga4) 3.41 2.67 2.24 2.17 2.32 0.35", "O 141 (Ga3) 3.63 5.44 5.62 5.23 5.83 0.83", "Ga 32 (5 O) 3.75 17.1 17.1 17.1 17.5 0.26", "O 173 (Ga4) 3.88 2.83 3.02 2.93 3.05 0.50", "Ga 7 (4 O) 3.89 -18.8 -20.6 -20.7 -21.3 0.41"]}, "run_times": ["r²SCAN ground state, with core levels and field gradients, in VASP, 2 runs (180 to 181 atoms): 483 to 709 s each on 16 vCPUs (AMD EPYC, Intel Xeon).", "LAK ground state, with core levels and field gradients, in VASP (181 atoms): 668 s on 16 vCPUs (AMD EPYC).", "HSE06 ground state, with core levels and field gradients, in VASP (181 atoms): 3,178 s on 16 vCPUs (AMD EPYC)."]}